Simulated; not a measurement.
{"formula": "K2Zn2Be3F12", "space_group": "P2_13", "property": "spin–orbit splittings at the band edges", "method": {"name": "r²SCAN with spin–orbit coupling", "program": "dft", "known_error": "In our tests on 11 semiconductors with no atom heavier than tellurium, r²SCAN's split-off energies were typically 5% under the measured ones (in Carrier and Wei, arXiv:cond-mat/0403409), while its gaps are usually too narrow, and its spin splittings have had only one test against measurement (Sakano et al., arXiv:1205.3005)."}, "notes": ["The bands, and so the gap, were made self-consistent with spin–orbit coupling, with no atom moved.", "The remaining notes are on the crystal's structure and ground state.", "The gap of a halide in r²SCAN is typically 25 to 35% too narrow, by our tests."], "values": {"r²SCAN_gap_without_the_coupling_eV": 6.47, "r²SCAN_gap_with_the_coupling_eV": 6.47, "valence_top_at": "X", "conduction_bottom_at": "Γ", "valence_spin_splitting_meV": 0, "conduction_spin_splitting_meV": 0, "conduction_spin_splitting_coefficient_α_eV_Å": "under 0.05"}, "structure": {"cell": {"a": 9.919}, "sites": [["K", "4a", 0.0629, 0.0629, 0.0629], ["K", "4a", 0.2969, 0.2969, 0.2969], ["Zn", "4a", 0.5838, 0.5838, 0.5838], ["Zn", "4a", 0.8483, 0.8483, 0.8483], ["Be", "12b", 0.0378, 0.7288, 0.1274], ["F", "12b", 0.0068, 0.5805, 0.1557], ["F", "12b", 0.0122, 0.8068, 0.26], ["F", "12b", 0.0237, 0.9414, 0.796], ["F", "12b", 0.0758, 0.184, 0.7447]], "relaxed_in": "r²SCAN", "starting_structure": "a measured one from the Crystallography Open Database"}, "ground_state": {"method": "r²SCAN", "program": "dft", "energy_above_hull_meV_per_atom": 10, "magnetic_order": "none"}, "notes_on_the_results": {"notes": ["Without the coupling, neither edge is a threefold level that lies clear of the other bands, so no split-off energy is given.", "Spins at the valence edge: the band's two branches lie within 1 meV of each other. At X the level is fourfold, or nearly, so no one linear coefficient describes it.", "Spins at the conduction edge: the band's two branches lie within 1 meV of each other. Near Γ they have no splitting that is linear in k, or one with a coefficient under 0.05 eV Å."]}, "run_times": {"this_property": ["r²SCAN+SOC single point with band energies (76 atoms, 3×3×3 k-mesh, with a search for the band edges over many further k-points): 5.4 min on 16 vCPUs (AMD EPYC)."]}}